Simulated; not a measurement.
{"formula": "Ba3Si4P6", "space_group": "P2_1/m", "property": "point defect", "of": {"defect": "P vacancy", "site": ["P", "4f", 0.2936, 0.0023, 0.1822]}, "method": {"name": "HSE06 supercell at one k-point, with the atoms held where r²SCAN left them after a search in PBEsol, and corrected for its size", "program": "VASP 6.6.1, with our DFT code for the band gap and the permittivities, and pydefect 0.10.1 for the correction", "known_error": "This sort of defect wasn't checked systematically, but donors' levels deeper than 0.1 eV were 0.3 eV from measured ones on average, and anion vacancies' 0.5 eV."}, "notes": ["A shallow level's depth isn't the hybrid's own, since the model takes its mass and permittivity from the study in r²SCAN."], "caution": "Some of these results are doubtful; see the notes after them.", "values": {"host_band_gap_eV": 1.08, "stable_charges": [1, 0], "transition_levels": [{"charges": "+1/0", "above_valence_band_eV": 1.08, "below_conduction_band_eV": 0.0, "kind": "shallow donor"}]}, "structure": {"cell": {"a": 7.548, "b": 7.334, "c": 11.597, "beta": 99.36}, "sites": [["Ba", "2e", 0.0016, 0.25, 0.0062], ["Ba", "2e", 0.4124, 0.25, 0.6481], ["Ba", "2e", 0.9083, 0.25, 0.6371], ["Si", "2e", 0.3228, 0.25, 0.2974], ["Si", "2e", 0.8261, 0.25, 0.2974], ["Si", "4f", 0.4773, 0.5785, 0.9097], ["P", "2e", 0.1036, 0.25, 0.413], ["P", "2e", 0.6031, 0.25, 0.4133], ["P", "4f", 0.2024, 0.5022, 0.8178], ["P", "4f", 0.2936, 0.0023, 0.1822]], "relaxed_in": "r²SCAN", "starting_structure": "a measured one from the Crystallography Open Database"}, "ground_state": {"method": "r²SCAN", "program": "our DFT code", "energy_above_hull_meV_per_atom": 0, "magnetic_order": "none"}, "notes_on_the_results": {"notes": ["Charges from +3 to −1 were calculated, in a supercell of 52 atoms whose images lie 10.5 Å apart. There, at one mean-value k-point, away from Γ, VASP relaxed 16 defect structures with PBEsol, and then, with r²SCAN, the best at each charge that the defect held. A relaxation stops, often at its first step in the second functional, once it is predicted to gain under 4 meV more in the first or 8 meV in the second, and that gain is counted. One that runs out of steps may have up to 50 meV left. The size correction (after Kumagai and Oba) uses a static permittivity of 15 to 92 by axis. Of three sites it is on the one that is lowest at a charge of +1, by 0.05 and 0.48 eV in PBEsol. Its other charges were started only there, and on another site its levels may differ. Of the four sites that P has, only three were calculated.", "VASP then ran HSE06 on four of the defect's structures and on the perfect cell, with the atoms held. Those are the states that were stable in r²SCAN or might become so, and the hybrid hasn't tested any other charge. The valence-band top is the perfect cell's highest level, moved by r²SCAN's step from its k-point to the true top, and the gap of 1.1 eV is HSE06's by our DFT code.", "As the Fermi level rises through the gap, the defect's charge goes from +1 to 0. (+1/0) is shallow: no deeper state of its electron was found, and a hydrogen-like model with a calculated band mass of 0.42 free-electron masses binds it by under 0.01 eV. No negative state was found to be stable in the gap.", "Counting from the valence-band top, the study from r²SCAN's energies, in the same gap, has (+1/0) shallow, under 0.01 eV from the conduction-band bottom by a hydrogen-like model.", "At a charge of +1, its 2 nearest Si (at first 2.24 Å away) move about 0.2 Å inwards.", "In HSE06 some of the charge is in a band at a charge of 0, so that state is left out.", "No search was made for a distortion that traps its electron on the host's atoms, and one so light is taken to stay free.", "These further numbers aren't settled. A state at a charge of 0 isn't counted, since some of the charge is in a band. If it is counted, then by HSE06's own states, at +3, +2, +1 and 0, (+1/0) lies 0.01 eV below the conduction-band bottom. The energy of so spread an electron depends on the cell. At its one k-point, the perfect crystal's lowest empty level lies 0.16 eV above the conduction-band bottom, and the electron gains up to 0.10 eV by exchange with itself.", "The remaining notes are on the crystal's structure and ground state.", "At its size, the gap in r²SCAN is typically 20 to 40% too narrow, by our tests, and can be under half the real one."]}, "run_times": {"this_property": ["Our DFT code, r²SCAN single point (26 atoms, 18 k-points): 10 s on 4 vCPUs (Intel Xeon 6975P-C).", "Our DFT code, HSE06 single point with band energies (26 atoms, 24 k-points, bands at 1 k-point): 2.7 min on 32 vCPUs (Intel Xeon).", "Our DFT code, r²SCAN single point with band energies (26 atoms, 32 k-points, bands at 4 k-points): 23 s on 4 vCPUs (Intel Xeon Platinum 8488C).", "Our DFT code, r²SCAN DFPT Γ-point phonons, permittivity and Born charges with their ground state (26 atoms, 60 k-points, further k-points of its own for the field's response): 5.7 min on 16 vCPUs (AMD EPYC).", "Our DFT code, r²SCAN DFPT Γ-point phonons with their ground state (26 atoms, 224 k-points): 13 s on one H100 GPU.", "pydefect, finite-size charge corrections, 20 runs: 2 to 4 s each on 4 vCPUs, summing to 59 s.", "Its runs, timed or not, include those on the perfect crystal, and the semilocal search for the defect's structures."]}}